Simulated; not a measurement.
{"formula": "La2Mo2O9", "space_group": "P1", "property": "elastic stiffness", "method": {"name": "r²SCAN, from the stresses under strains of about 1% with the atoms relaxed, at 0 K", "program": "dft", "known_error": "In our tests of r²SCAN on semiconductors and insulators without moments, the bulk modulus was typically 6% from the measured one (167 crystals), and the shear modulus 4%, mostly too high (57)."}, "notes": ["The constants are the independent ones, in Voigt's notation, with x along a and y in the plane of a and b.", "The first three moduli are a polycrystal's, as Hill's means of Reuss's and Voigt's bounds, and they give the sound speeds and the Debye temperature. The hydrostatic bulk modulus is a single crystal's, in the limit of zero pressure. The minimum conductivity is Cahill's estimate of what vibrations alone would carry in the same solid fully disordered, at high temperature, and isn't the crystal's.", "An elastically stable crystal can still have unstable vibrations.", "The remaining notes are on the crystal's structure and ground state.", "In a wide-gap oxide of Ti, V, Nb, Ta, Mo or W, the gap in r²SCAN is typically 0 to 15% below the measured edge of absorption, by our tests."], "caution": "Some of these results are doubtful; see the notes after them.", "structure": {"cell": {"a": 7.177, "b": 7.218, "c": 7.234, "alpha": 92.16, "beta": 91.44, "gamma": 90.25}, "sites": [["La", "1a", 0, 0, 0], ["La", "1a", 0.1788, 0.3116, 0.5004], ["La", "1a", 0.5089, 0.7889, 0.7454], ["La", "1a", 0.7367, 0.5184, 0.1749], ["Mo", "1a", 0.1838, 0.4555, 0.9768], ["Mo", "1a", 0.54, 0.9807, 0.1941], ["Mo", "1a", 0.6447, 0.3268, 0.638], ["Mo", "1a", 0.986, 0.8391, 0.5221], ["O", "1a", 0.0073, 0.9789, 0.3311], ["O", "1a", 0.0354, 0.6508, 0.0186], ["O", "1a", 0.057, 0.3222, 0.1623], ["O", "1a", 0.1034, 0.249, 0.8216], ["O", "1a", 0.1936, 0.8891, 0.6456], ["O", "1a", 0.2786, 0.5353, 0.7508], ["O", "1a", 0.3507, 0.9228, 0.0248], ["O", "1a", 0.3937, 0.1151, 0.3419], ["O", "1a", 0.3989, 0.4774, 0.0993], ["O", "1a", 0.5012, 0.1459, 0.7082], ["O", "1a", 0.5233, 0.4684, 0.4791], ["O", "1a", 0.6243, 0.8214, 0.3707], ["O", "1a", 0.6901, 0.8085, 0.0246], ["O", "1a", 0.6962, 0.1609, 0.1262], ["O", "1a", 0.7061, 0.4787, 0.8285], ["O", "1a", 0.8261, 0.9038, 0.697], ["O", "1a", 0.8424, 0.2508, 0.5217], ["O", "1a", 0.974, 0.6017, 0.4476]], "relaxed_in": "r²SCAN", "starting_structure": "a calculated one from the Alexandria database"}, "values": {"bulk_modulus_GPa": 63.8, "shear_modulus_GPa": 24.0, "young_modulus_GPa": 64.1, "poisson_ratio": 0.33, "elastically_stable": true, "elastic_constants_GPa": {"C11": 135, "C12": 52.9, "C13": 44.3, "C22": 151, "C23": 58.4, "C33": 111, "C44": 23.7, "C55": 17.0, "C66": 29.4, "C14": 0.5, "C15": -26.2, "C16": 13.6, "C24": -5.9, "C25": -20.9, "C26": 9.2, "C34": 4.7, "C35": -5.6, "C36": 4.0, "C45": -1.8, "C46": -3.6, "C56": 5.0}, "density_g_per_cm3": 5.44, "hydrostatic_bulk_modulus_GPa": 48.9, "bulk_modulus_bounds_GPa": [48.9, 78.7], "shear_modulus_bounds_GPa": [18.0, 30.1], "universal_anisotropy_index": 4.0, "bulk_over_shear_modulus": 2.66, "young_moduli_along_x_y_z_GPa": [68.7, 91.4, 76.1], "linear_compressibilities_along_x_y_z_per_TPa": [10.8, 6.49, 3.16], "longitudinal_sound_speed_km_per_s": 4.2, "transverse_sound_speed_km_per_s": 2.1, "mean_sound_speed_km_per_s": 2.36, "debye_temperature_K": 288, "minimum_lattice_thermal_conductivity_W_per_m_K": 0.79}, "ground_state": {"method": "r²SCAN", "program": "dft", "energy_above_hull_meV_per_atom": 22, "magnetic_order": "none"}, "notes_on_the_results": {"notes": ["The crystal is so anisotropic that its polycrystal's moduli are only a rough guide.", "The remaining notes are on the crystal's structure and ground state.", "Another structure of this formula, one built by analogy in space group P-1, lies 22 meV per atom below the crystal."]}, "run_times": {"this_property": ["r²SCAN relaxation in a fixed cell for the elastic constants, 13 runs (26 atoms, 48 k-points): from 33 s (4 steps) to 84 s (8 steps) on 16 vCPUs (AMD EPYC), summing to 14 min."]}}